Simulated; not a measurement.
{"formula": "MgCu9In2", "space_group": "R-3m", "property": "optical response and colour of a metal", "method": {"name": "r²SCAN", "program": "dft", "known_error": "In our tests on 21 metals, its reflectance near 633 nm missed the measured one by 4 percentage points in the median, but by 19 to 28 in copper, TiN and AuAl₂, and in an earlier test by 38 in VN."}, "notes": ["The spectrum is that of independent particles, without local fields or spin–orbit coupling. The free electrons' damping isn't calculated, but taken as 0.1 eV. The transitions between bands are smeared by 0.1 eV, and their lifetimes, which would smooth peaks and dips, are left out.", "A reflectance is a flat surface's at normal incidence, and the colour is that of its mirror reflection in daylight. They and ε are means over polarisations. The film is free-standing and has that mean ε, and the sunlight is AM1.5G. The sphere is far smaller than the wavelength, and a value for a range is a mean over photon energy.", "r²SCAN puts the filled d bands of Cu too high, so any transitions from them begin too low, in a true metal by some tenths of an eV.", "The lowest plasmon is taken as the first energy at which ε₁ rises through zero with an ε₂ under 2, or under 5 if that zero is sharp. The strongest peak of energy loss can lie far higher. Over 8 eV ε₁ often grazes zero, so the plasmon can be many eV wide, and another zero could have counted. Its energy hasn't been tested against measurement."], "structure": {"cell": {"a": 4.951, "c": 23.952}, "sites": [["Mg", "3a", 0, 0, 0], ["Cu", "3b", 0, 0, 0.5], ["Cu", "6c", 0, 0, 0.3335], ["Cu", "18h", 0.1654, 0.8346, 0.2501], ["In", "6c", 0, 0, 0.1396]], "relaxed_in": "r²SCAN", "starting_structure": "a calculated one from the Alexandria database"}, "values": {"unscreened_plasma_energy_of_free_electrons_eV": 6.61, "least_unscreened_plasma_energy_over_polarisations_eV": 6.13, "polarisation_of_plasmon_and_onset": "along c", "lowest_plasmon_eV": 11.56, "interband_onset_eV": null, "reflectance_percent": {"450 nm": 66, "550 nm": 67, "633 nm": 70, "650 nm": 70}, "permittivity_at_633_nm": {"ε1": -13, "ε2": 14}, "interband_ε2": {"0.5 eV": 151, "0.75 eV": 63, "1 eV": 22, "1.25 eV": 11, "1.5 eV": 10, "2 eV": 13, "3 eV": 8.5, "5 eV": 5.1}, "plasmonic_quality_−ε1/ε2_at_633_nm": 0.9, "colour_CIELAB": {"L*": 86, "a*": 1, "b*": 2, "C*": 2}, "sunlight_absorbed_by_an_opaque_piece_percent": 22, "daylight_through_a_10_nm_film_percent": 28, "width_of_hyperbolic_range_eV": 0.0, "absorption_of_a_small_sphere_in_water_um2_per_um3": {"400 to 700 nm": 19, "700 to 1350 nm": 2.6}, "mean_interband_ε2_from_800_to_2500_nm": 41}, "ground_state": {"method": "r²SCAN", "program": "dft", "energy_above_hull_meV_per_atom": 57, "magnetic_order": "none"}, "notes_on_the_results": {"notes": ["The free electrons' plasma energy is 6.61 eV (6.1 across c and 7.5 along c). The plasmon is given for light polarised along c, where the crystal conducts best. With the transitions between bands, the lowest plasmon lies at 11.56 eV, where that polarisation's ε₁ rises through zero and ε₂, with the free electrons' part, is 1.3.", "Up to 8 eV, the mean ε₂ of the transitions between bands has a local peak of 14 at 2.0 eV. For light polarised along c, the ε₂ of the transitions between bands is already over 1 at 0.3 eV, the lowest energy that is looked at, so no onset is given. A clear window, in which it stays under 1 just above the plasmon, is looked for only where the plasmon lies under 5 eV.", "At 633 nm, depending on the polarisation, it reflects 68% across c and 76% along c, a contrast of 8 points.", "The absorption of a small sphere of it in water has no strong, clear peak between 0.5 and 5 eV, but rises to 105 μm² per μm³ by 5 eV. The sphere's plasmon needs ε₁ near −3.5 and a small ε₂."]}, "run_times": {"this_property": ["r²SCAN single point with independent-particle optics (12 atoms, 392 k-points, 158 bands, k·p interpolation between the k-points): 3.1 min on 4 vCPUs (Intel Xeon)."]}}